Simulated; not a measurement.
{"material": "amorphous Ti₀.₉Tb₀.₁O₁.₉₅ on 4H-SiC", "family": "amorphous insulators on GaN and silicon carbide", "design": {"channel": "4H-SiC", "host": "Ti", "guest": "Tb", "share": 0.1, "nitrogen": 0}, "what": "band alignment of amorphous Ti₀.₉Tb₀.₁O₁.₉₅ on 4H-SiC(0001)", "method": "The line-up is the mean of 10 stacks in r²SCAN, and the insulator's edges are the median of 6 vibrating cells in dielectric-dependent PBE0. All were quenched with the learned potential PET-MAD. The channel's edges are HSE06's, with spin–orbit coupling. The code is our DFT code, but for the channel's lattice and spin–orbit shift and the permittivity, which are VASP's. The interfaces are abrupt, with no interlayer. A stack has a gap if r²SCAN gives it over 0.3 eV at its one k-point. The others are averaged in, and the barriers are unsound if they are the majority. VASP is version 6.6.1, in our patched build r9 for the channel, and our patched build r10 for the permittivity. Stacks and cells of the glass are tested by their structures, with limits of our own, and those that fail are left out of the means. A stack fails if no chain of bonds leads through its insulator, if it holds a molecule of N₂, or if it partly crystallised. A cell of the glass fails for either of the last two reasons, and also counts as partly crystallised if neighbouring cations' bond-order vectors q₆ overlap by over 0.5 on average. One with a bond between two anions is also run in r²SCAN on 2×2×2 k-points, and fails unless it has a gap of at least 0.5 eV there. Any that fail several tests are counted under only one. The method's own check against measurements was made without these tests. In 3 of the 6 cells of the glass that count, the conduction edge passes over a different number of empty levels in the snapshot than at rest, so its shift with the vibrations is partly a change of level. PET-MAD gives forces in two ways, as the gradient of its energy and by a quicker direct prediction, which needn't agree with it. The glass alone was quenched with the gradient. The stacks, and the glasses in the method's own check against measurements, were quenched with the direct forces. On average, the middles of the stacks' films are 89% as dense as the glass. The optical permittivity is from r²SCAN in VASP.", "check_against_measurements": {"summary": "Barriers for holes were compared with 18 photoemission values from three groups, mostly of simple oxides on GaN. A change of insulator within one group's values was 0.63 eV off, against 1.03 eV for predicting no change, but among the metal oxides alone it was hardly better than predicting no change. Barriers for electrons failed the same check (1.6 eV off, no better than no change), and oxynitrides, the interface's own dipole and the other properties are unchecked.", "properties": {"barrier for holes": {"bar": "missed, with an error in a change of 0.63 eV, where 0.5 was allowed and predicting no change gives 1.03", "least_change_taken_as_resolved": "0.65 eV"}}, "failed": {"barrier for electrons": "an error in a change of 1.63 eV, against a bar of 0.50 and 1.60 for predicting no change"}}, "known_limit": "Against 12 measured cases on GaN and SiC, ten of this method's conduction edges were within about 0.8 eV, as often high as low. MgO's was about 3 eV too low, and that of an oxide of Al and Ti 1.5 eV too high. So a change in the barrier for electrons between insulators was no better than predicting none. Where our DFT code holds a lanthanide's 4f shell in the core, it uses pslibrary's PAW files with an added f projector. That projector was set by agreement with VASP, so a repeat in VASP isn't wholly independent.", "caveats": ["The learned potential treated Tb as Y. DFT has Tb with its 4f shell in the core, so the edges leave out any 4f levels.", "By our own rule, a cell is partly crystallised if its cations' strongest Bragg peak is over half a perfect crystal's. Glassy ones have 0.15 to 0.4 of it, and some lie between.", "The hybrid's gaps of these glasses can miss those of real films by about 2 eV either way. Silica's is 9.9 eV against a measured 8.9 (Afanas'ev and Stesmans, 2000), and MgO's barriers on GaN are 2.3 eV for holes and 0.1 for electrons, against a measured 1.2 and 2.8 (Supardan and colleagues, 2019)."], "percent_of_stacks_with_a_gap": 100.0, "channel_gap_ev": 3.137, "values": {"electron_barrier_ev": -0.295, "hole_barrier_ev": 2.107, "insulator_gap_ev": 4.949, "density_g_cm3": 3.767, "optical_permittivity": 4.445}, "standard_errors_of_sampling": {"electron_barrier_ev": 0.075, "hole_barrier_ev": 0.068, "insulator_gap_ev": 0.081, "density_g_cm3": 0.027, "optical_permittivity": 0.044}, "tests_of_the_structures": {"stacks": {"calculated": 10, "passed": 10}, "cells_of_the_glass": {"calculated": 6, "passed": 6}}, "definitions": "The barrier for holes is the channel's valence edge less the insulator's, and that for electrons is the insulator's conduction edge less the channel's. By our own rule, the glass's valence edge passes over one filled level for every 20 anions, which in oxides usually puts it 0.2 to 0.7 eV under the highest, and with nitrogen can put it further. Its conduction edge passes over up to as many empty levels that are spread over fewer than ten atoms.", "run_times": ["r²SCAN and HSE06 on the channel's crystal in our DFT code (8 atoms): 8 s on 16 vCPUs (Intel Xeon).", "melt and quench of the insulator on the channel with PET-MAD, 10 runs (283 atoms): 989 to 1,533 s each on 16 vCPUs (AMD EPYC, Intel Xeon).", "r²SCAN relaxation of the stack in our DFT code, 10 runs (379 atoms): 213 to 399 s each on 16 vCPUs (AMD EPYC, Intel Xeon).", "melt, quench and vibrations of the glass with PET-MAD, on its energy's gradient, 6 runs (106 atoms): 2,608 to 4,984 s each on 4 vCPUs (AMD EPYC, Intel Xeon).", "r²SCAN relaxation of the glass in our DFT code, 6 runs (106 atoms): 219 to 380 s each on 16 vCPUs (AMD EPYC).", "levels of the glass in our DFT code, once with HSE06 and twice with dielectric-dependent PBE0, 6 runs (106 atoms): 284 to 649 s each on 16 vCPUs (AMD EPYC, Intel Xeon)."]}